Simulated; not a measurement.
{"formula": "BaRhBi", "space_group": "C2/m", "property": "optical response and colour of a metal", "method": {"name": "r²SCAN+rVV10", "program": "dft", "known_error": "In our tests on 21 metals, its reflectance near 633 nm missed the measured one by 4 percentage points in the median, but by 19 to 28 in copper, TiN and AuAl₂, and in an earlier test by 38 in VN."}, "notes": ["The spectrum is that of independent particles, without local fields or spin–orbit coupling. The free electrons' damping isn't calculated, but taken as 0.1 eV. The transitions between bands are smeared by 0.1 eV, and their lifetimes, which would smooth peaks and dips, are left out.", "A reflectance is a flat surface's at normal incidence, and the colour is that of its mirror reflection in daylight. They and ε are means over polarisations. The film is free-standing and has that mean ε, and the sunlight is AM1.5G. The sphere is far smaller than the wavelength, and a value for a range is a mean over photon energy.", "The lowest plasmon is taken as the first energy at which ε₁ rises through zero with an ε₂ under 2, or under 5 if that zero is sharp. The strongest peak of energy loss can lie far higher. Over 8 eV ε₁ often grazes zero, so the plasmon can be many eV wide, and another zero could have counted. Its energy hasn't been tested against measurement."], "structure": {"cell": {"a": 12.923, "b": 4.69, "c": 6.04, "beta": 104.69}, "sites": [["Ba", "4i", 0.1215, 0, 0.3028], ["Rh", "4i", 0.2089, 0, 0.8688], ["Bi", "4i", 0.3938, 0, 0.2062]], "relaxed_in": "r²SCAN+rVV10", "starting_structure": "a calculated one from the Alexandria database"}, "values": {"unscreened_plasma_energy_of_free_electrons_eV": 2.38, "least_unscreened_plasma_energy_over_polarisations_eV": 2.01, "polarisation_of_plasmon_and_onset": "in the direction in which the crystal conducts best", "lowest_plasmon_eV": 10.53, "interband_onset_eV": null, "reflectance_percent": {"450 nm": 37, "550 nm": 43, "633 nm": 49, "650 nm": 49}, "permittivity_at_633_nm": {"ε1": 0.08, "ε2": 14}, "interband_ε2": {"0.5 eV": 15, "0.75 eV": 18, "1 eV": 27, "1.25 eV": 22, "1.5 eV": 18, "2 eV": 13, "3 eV": 9.1, "5 eV": 6.7}, "colour_CIELAB": {"L*": 72, "a*": 4, "b*": 8, "C*": 9}, "sunlight_absorbed_by_an_opaque_piece_percent": 53, "daylight_through_a_10_nm_film_percent": 41, "width_of_hyperbolic_range_eV": 0.0, "absorption_of_a_small_sphere_in_water_um2_per_um3": {"400 to 700 nm": 20, "700 to 1350 nm": 5.3}, "mean_interband_ε2_from_800_to_2500_nm": 21}, "ground_state": {"method": "r²SCAN+rVV10", "program": "dft", "energy_above_hull_meV_per_atom": 52, "magnetic_order": "none"}, "notes_on_the_results": {"notes": ["The free electrons' plasma energy is 2.38 eV (2.6 along b, 2.5 perpendicular to the bc plane and 2.0 along c). The plasmon is given for light polarised in the direction in which the crystal conducts best. That polarisation's ε₁ first rises through zero at 0.43 eV, but with an ε₂ of 37 that is too damped to count as a plasmon. The lowest zero that is sharp, or has little loss, is the plasmon at 10.53 eV.", "Up to 8 eV, the mean ε₂ of the transitions between bands has a local peak of 28 at 1.0 eV. For light polarised in the direction in which the crystal conducts best, the ε₂ of the transitions between bands is already over 1 at 0.3 eV, the lowest energy that is looked at, so no onset is given. A clear window, in which it stays under 1 just above the plasmon, is looked for only where the plasmon lies under 5 eV.", "At 633 nm, by axis, ε is −6.7 + 14i along b, 0.21 + 13i at 27° from a and 6.8 + 13i at 12° from c. Depending on the polarisation, the reflectance runs from 42 to 60%, a contrast of 18 points.", "The absorption of a small sphere of it in water has no strong, clear peak between 0.5 and 5 eV, but rises to 59 μm² per μm³ by 5 eV. The sphere's plasmon needs ε₁ near −3.5 and a small ε₂.", "From 4.50 eV to 6.19 eV, ε₁ is negative for one polarisation and positive for another, and that is the widest of several such stretches. But to count as hyperbolic it has to be larger in size than ε₂ in both, and no such range is 0.05 eV wide. Within that stretch it comes nearest at 4.88 eV, where ε is −1.6 + 7.0i at 42° from a and 1.6 + 6.0i at 27° from c."]}, "run_times": {"this_property": ["r²SCAN+rVV10 single point with independent-particle optics (6 atoms, 360 k-points, 180-point k-mesh for the optics, 112 bands, k·p interpolation between the k-points): 84 s on 4 vCPUs (AMD EPYC)."]}}